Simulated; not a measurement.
{"formula": "PdInSb", "space_group": "P4_2/mmc", "property": "relaxed structure and formation energy", "method": {"name": "r²SCAN", "program": "dft", "known_error": "On compounds other than oxides and halides in our tests, it missed measured formation enthalpies by 0.06 eV per atom and volumes by 1.6% on average. Its competing phases and elements may have used any of our builds. Put on one zero, their energies agreed within 0.13 meV per atom in nine of ten, but about one magnetic run in fifty ended in another state."}, "notes": ["A learned potential took the relaxation's first steps, and DFT finished it. No distortion of lower symmetry was looked for, except any that an order of spins or orbitals brings, so the crystal may be unstable against one.", "The values with spin–orbit coupling rest on a further run, with no atom moved. All the others leave it out.", "The hull is built from a list of measured and predicted phases of these elements, in the same method. Most of those were relaxed by a learned potential and then loosely by DFT, which in a few left the potential's cell as it was.", "In our tests the cohesive energies of 22 transition metals missed by 0.4 eV per atom on average, and a compound carries its elements' errors in proportion.", "The states at the Fermi level are averaged over about 0.1 eV.", "The formation energy is relative to fcc Pd (ferromagnetic in r²SCAN, unlike the real metal; the moments lower that metal by about 10 meV per Pd atom), tetragonal In and rhombohedral Sb.", "Our list of phases has no other structure of this formula, so none was compared."], "values": {"formation_energy_eV_per_atom": -0.395, "energy_above_hull_meV_per_atom": 41, "cohesive_energy_eV_per_atom": 3.41, "band_gap_eV": 0.0, "states_at_fermi_level_per_eV_per_atom": 0.32, "unenhanced_sommerfeld_coefficient_mJ_per_K2_per_mol_of_atoms": 0.76, "density_g_per_cm3": 8.35, "volume_Å3_per_atom": 22.75, "magnetic_order": "none", "formation_energy_with_spin_orbit_eV_per_atom": -0.39, "band_gap_with_spin_orbit_eV": 0.0, "states_at_fermi_level_with_spin_orbit_per_eV_per_atom": 0.32, "dimensions_of_bonding": 3, "is_polar": false, "nearest_neighbours_Å": {"Pd–In": 2.81, "Pd–Sb": 2.81}, "neighbours": {"Pd": "4 In at 2.81 Å and 4 Sb at 2.81 Å", "In": "4 Pd at 2.81 Å, 4 Sb at 3.23 Å and 2 In at 3.28 Å", "Sb": "4 Pd at 2.81 Å, 4 In at 3.23 Å and 2 Sb at 3.28 Å"}, "lowest_mixture_of_other_formulas": [{"formula": "Pd2In3", "space_group": "P-3m1", "share_of_atoms": 0.476, "formation_energy_eV_per_atom": -0.556, "structure_is_from": "the Materials Project"}, {"formula": "PdSb2", "space_group": "Pa-3", "share_of_atoms": 0.429, "formation_energy_eV_per_atom": -0.344, "structure_is_from": "the Materials Project"}, {"formula": "InSb", "space_group": "F-43m", "share_of_atoms": 0.095, "formation_energy_eV_per_atom": -0.249, "structure_is_from": "the Materials Project"}], "energy_above_that_mixture_meV_per_atom": 41}, "structure": {"cell": {"a": 4.562, "c": 6.559}, "sites": [["Pd", "2c", 0, 0.5, 0], ["In", "2e", 0, 0, 0.25], ["Sb", "2f", 0.5, 0.5, 0.25]], "relaxed_in": "r²SCAN", "before_relaxation": {"source": "a calculated one from the Alexandria database", "space_group": "P4_2/mmc", "cell": {"a": 4.607, "c": 6.59}, "sites": [["Pd", "2c", 0, 0.5, 0], ["In", "2e", 0, 0, 0.25], ["Sb", "2f", 0.5, 0.5, 0.25]]}}, "notes_on_the_results": {"notes": ["The relaxed crystal is itself among the listed phases, one from Alexandria.", "No lower state came from starting with parallel spins."]}, "run_times": {"relaxation_and_ground_state": ["The learned potential PET-MAD, first guess at the structure, which DFT may not use (6 atoms): 11 s on 4 vCPUs (AMD EPYC).", "r²SCAN single point, 5 runs (6 atoms): from 5 s (64 k-points, spin-polarised) to 15 s (256 k-points, light settings) on 4 vCPUs, summing to 54 s.", "r²SCAN relaxation (6 atoms, 256 k-points, 5 steps): 33 s on 4 vCPUs (Intel Xeon).", "r²SCAN relaxation (6 atoms, 640 k-points, 5 steps): 8 s on 16 vCPUs (AMD EPYC).", "r²SCAN single point with band energies (6 atoms, 360 k-points, bands at 157 k-points): 17 s on 4 vCPUs (Intel Xeon).", "r²SCAN single point with density of states (6 atoms, 245 k-points, 1,960-point k-mesh for the density of states): 24 s on 4 vCPUs (Intel Xeon).", "r²SCAN+SOC single point with density of states (6 atoms, 245 k-points, 1,960-point k-mesh for the density of states): 18 s on 16 vCPUs (AMD EPYC).", "Together these used 16 vCPU-minutes."]}}